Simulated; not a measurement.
{"formula": "La2CuAuAl6", "space_group": "P4mm", "property": "surface energy and work function", "of": {"face": "(0 0 1)", "terminations": ["La, with Al at 0.97 Å beneath it as cut", "Cu, with 2 Al at 1.21 Å beneath it as cut"]}, "method": {"name": "r²SCAN on a slab", "program": "dft", "known_error": "In our r²SCAN tests, work functions were 0.2 eV too low on average and up to 0.7 (37 faces of 16 crystals), and five elements' mean surface energies within 21% of measurement; compounds' are untested."}, "notes": ["The surface stress is rough: in our test on one face of a metal, it went from 0.8 to 1.9 N/m with the mesh and the thickness.", "The cut breaks 21.4 La–Al (3.43 Å), 21.4 La–Cu (3.39 Å) and 5.3 Cu–Al (2.43 Å) bonds per nm², for the two new faces together.", "The slab's two sides differ, so its energy and stress are their means, and any pair of numbers is in the order of the terminations.", "The slab is bare and stoichiometric. A learned potential (PET-OMat) chose its cut and starting positions, from which r²SCAN relaxed it, with its middle held. A reconstruction may have been missed, and no other thickness was tried.", "The values leave out spin–orbit coupling."], "values": {"mean_surface_energy_J_per_m2": 1.45, "work_function_eV": [2.55, 4.5], "mean_tensile_surface_stress_averaged_over_directions_N_per_m": 0.0, "outer_atoms_move_out_from_slab_middle_A": [{"La": -0.21}, {"Cu": -0.14}]}, "structure": {"cell": {"a": 4.328, "c": 10.797}, "sites": [["La", "1a", 0, 0, 0], ["La", "1b", 0.5, 0.5, 0.4919], ["Cu", "1a", 0, 0, 0.3568], ["Au", "1b", 0.5, 0.5, 0.8604], ["Al", "1a", 0, 0, 0.5816], ["Al", "1b", 0.5, 0.5, 0.0936], ["Al", "2c", 0.5, 0, 0.2451], ["Al", "2c", 0.5, 0, 0.7344]], "relaxed_in": "r²SCAN", "starting_structure": "a calculated one from the Materials Project", "slab": {"atoms": 10, "thickness_A": 10.8, "surface_cell": {"a": 4.33, "b": 4.33, "gamma": 90.0}}}, "ground_state": {"method": "r²SCAN", "program": "dft", "energy_above_hull_meV_per_atom": 2, "magnetic_order": "none"}, "notes_on_the_results": {"notes": ["Another cut of this face gives 1.52 J/m², as the mean of its two sides."]}, "run_times": {"this_property": ["The learned potential PET-OMat, first guess at the structure, which DFT may not use (10 atoms): 8 s on 4 vCPUs (AMD EPYC).", "The learned potential PET-OMat, screening and relaxations of candidate slabs, 3 runs (at most 112 atoms): from 25 s (1 face) to 3.1 min (12 faces) on 16 vCPUs, summing to 4.0 min.", "r²SCAN relaxation in a fixed cell, 4 runs (cell with vacuum): from 19 s (10 atoms, 81 k-points, 4 steps) to 74 s (40 atoms, 18 k-points, 6 steps) on 16 vCPUs, summing to 2.5 min.", "r²SCAN single point, 5 runs: from 14 s (10 atoms, 1,183 k-points) to 78 s (30 atoms, 78 k-points, cell with vacuum) on 16 vCPUs, summing to 3.0 min.", "r²SCAN single point, 2 runs (10 atoms, 169 k-points, cell with vacuum): 42 s each on 4 vCPUs (Intel Xeon).", "Together these used 2.6 vCPU-hours.", "These runs were for 4 cuts of its faces together."]}}